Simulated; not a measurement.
{"formula": "Ba3Mg7Ga4", "space_group": "C2/m", "property": "Bader charges", "method": {"name": "r²SCAN, with Bader's analysis of the density", "program": "our DFT code", "known_error": "In our tests on over 100 crystals, our DFT code's and VASP's mean charges of an element differed by 0.01 e in the median, and by about 0.3 e at most, in perchlorates, where our DFT code's match a calculation with all the electrons."}, "notes": ["Sites are numbered by element in the order of the structure's list, and are given only where an element's atoms differ by 0.05 e or more.", "A Bader charge is not an oxidation state: in a salt it's usually smaller, and in an alloy it also counts how the atoms share the space.", "Our own script averages the atoms' charges, and gives any maximum of the density on a bond between two like atoms of a non-metal or metalloid to those atoms.", "Electrons between the atoms, as in an electride, count as an atom's unless the density has a maximum there."], "structure": {"cell": {"a": 18.059, "b": 4.865, "c": 10.473, "beta": 124.78}, "sites": [["Ba", "2a", 0, 0, 0], ["Ba", "4i", 0.2998, 0, 0.2922], ["Mg", "2c", 0, 0, 0.5], ["Mg", "4i", 0.1629, 0, 0.4247], ["Mg", "4i", 0.3267, 0, 0.9812], ["Mg", "4i", 0.495, 0, 0.7031], ["Ga", "4i", 0.1223, 0, 0.8341], ["Ga", "4i", 0.3429, 0, 0.719]], "relaxed_in": "r²SCAN", "starting_structure": "a calculated one from the Alexandria database"}, "values": {"mean_charges_e": {"Ba": 1.07, "Mg": 1.02, "Ga": -2.58}, "charges_of_unlike_sites_e": {"Ba1": 1.17, "Ba2": 1.02, "Mg1": 0.58, "Mg2": 1.09, "Mg3": 1.2, "Mg4": 0.98}, "mean_basin_volumes_Å3": {"Ba": 29.4, "Mg": 13.9, "Ga": 48.0}}, "ground_state": {"method": "r²SCAN", "program": "our DFT code", "energy_above_hull_meV_per_atom": 52, "magnetic_order": "none"}, "run_times": {"this_property": ["Our DFT code, r²SCAN single point with Bader charges (14 atoms, 240 k-points): 20 s on 16 vCPUs (AMD EPYC)."]}}